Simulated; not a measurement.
{"series": "surface segregation, as the crystal changes (dopant: Al; face: (001)-2×1; cover: H)", "what_changes": "the crystal", "about": "These values are gathered from the members' own records, and the series may have further members that aren't given here. A pair of members is compared in the methods that have both. The methods disagree on it if two put it in opposite orders, each by more than any stated margin, and it's otherwise too close to tell if one is within that margin. Signs are counted likewise. A percentage is null where the mean size is within the margin. Agreement between methods doesn't show that they're right.", "quantities": [{"quantity": "the segregation energy from a deep layer to the lowest site in the outermost layer of the atoms that it replaces, with any cover left in place, in eV", "methods_and_checks": ["Plane-wave PAW DFT on slabs in the DFT code, with no zero-point terms. The structures were relaxed with r²SCAN+rVV10, and any other method is a single point on those. This sort of step missed our check against measurements. Against 6 measured segregation enthalpies on Si(001) and Ge(001), r²SCAN+rVV10 was off by 0.29 eV on average (53% of their mean size), and too low in 4. On the same structures the error was 0.30 eV (53%) in HSE06-D3(BJ), 0.26 eV (47%) in rev-vdW-DF2, 0.28 eV (51%) in RPBE. Of 9 differences over 0.3 eV between those cases, r²SCAN+rVV10 had the right sign in 8, and was off by 0.39 eV (72%) on average. The references are all one laboratory's, from growth that may not have reached equilibrium, and no compound was checked. RPBE has no dispersion term, so can put a state that dispersion binds, as it does a large adsorbed molecule, far too high. The methods' agreement is therefore also counted without it. "], "members": [{"member": "Ge, in a cell of four dimers", "r²SCAN+rVV10": 0.08, "HSE06-D3(BJ)": 0.09, "rev-vdW-DF2": 0.03, "RPBE": 0.03}, {"member": "diamond", "note": "Its own record lists a doubt.", "r²SCAN+rVV10": -5.37, "HSE06-D3(BJ)": -5.16, "rev-vdW-DF2": -5.3, "RPBE": -5.26}], "agreement": {"margin": 0.03, "all methods but RPBE": {"on_each_member's_sign": {"agree": 1, "disagree": 0, "too_close_to_tell": 1}, "on_each_pair's_order": {"agree": 1, "disagree": 0}}, "all methods": {"on_each_member's_sign": {"agree": 1, "disagree": 0, "too_close_to_tell": 1}, "on_each_pair's_order": {"agree": 1, "disagree": 0}}, "HSE06-D3(BJ) against r²SCAN+rVV10": {"on_each_member's_sign": {"agree": 2, "disagree": 0}, "on_each_pair's_order": {"agree": 1, "disagree": 0}, "mean_difference": 0.11, "mean_absolute_difference_as_percent_of_the_mean_size": 4.0, "mean_absolute_difference_in_changes_between_members_as_percent_of_their_mean_size": 3.7}, "rev-vdW-DF2 against r²SCAN+rVV10": {"on_each_member's_sign": {"agree": 1, "disagree": 0, "too_close_to_tell": 1}, "on_each_pair's_order": {"agree": 1, "disagree": 0}, "mean_difference": 0.01, "mean_absolute_difference_as_percent_of_the_mean_size": 2.2, "mean_absolute_difference_in_changes_between_members_as_percent_of_their_mean_size": 2.2}, "RPBE against r²SCAN+rVV10": {"on_each_member's_sign": {"agree": 1, "disagree": 0, "too_close_to_tell": 1}, "on_each_pair's_order": {"agree": 1, "disagree": 0}, "mean_difference": 0.03, "mean_absolute_difference_as_percent_of_the_mean_size": 2.9, "mean_absolute_difference_in_changes_between_members_as_percent_of_their_mean_size": 2.9}}}, {"quantity": "the segregation energy from a deep layer to the lowest site in the second outermost layer of the atoms that it replaces, with any cover left in place, in eV", "methods_and_checks": ["Plane-wave PAW DFT on slabs in the DFT code, with no zero-point terms. The structures were relaxed with r²SCAN+rVV10, and any other method is a single point on those. This sort of step missed our check against measurements. Against 6 measured segregation enthalpies on Si(001) and Ge(001), r²SCAN+rVV10 was off by 0.29 eV on average (53% of their mean size), and too low in 4. On the same structures the error was 0.30 eV (53%) in HSE06-D3(BJ), 0.26 eV (47%) in rev-vdW-DF2, 0.28 eV (51%) in RPBE. Of 9 differences over 0.3 eV between those cases, r²SCAN+rVV10 had the right sign in 8, and was off by 0.39 eV (72%) on average. The references are all one laboratory's, from growth that may not have reached equilibrium, and no compound was checked. RPBE has no dispersion term, so can put a state that dispersion binds, as it does a large adsorbed molecule, far too high. The methods' agreement is therefore also counted without it. "], "members": [{"member": "Ge, in a cell of four dimers", "r²SCAN+rVV10": 0.09, "HSE06-D3(BJ)": 0.09, "rev-vdW-DF2": 0.09, "RPBE": 0.08}, {"member": "diamond", "note": "Its own record lists a doubt.", "r²SCAN+rVV10": -3.47, "HSE06-D3(BJ)": -3.36, "rev-vdW-DF2": -3.31, "RPBE": -3.27}], "agreement": {"margin": 0.03, "all methods but RPBE": {"on_each_member's_sign": {"agree": 2, "disagree": 0}, "on_each_pair's_order": {"agree": 1, "disagree": 0}}, "all methods": {"on_each_member's_sign": {"agree": 2, "disagree": 0}, "on_each_pair's_order": {"agree": 1, "disagree": 0}}, "HSE06-D3(BJ) against r²SCAN+rVV10": {"on_each_member's_sign": {"agree": 2, "disagree": 0}, "on_each_pair's_order": {"agree": 1, "disagree": 0}, "mean_difference": 0.055, "mean_absolute_difference_as_percent_of_the_mean_size": 3.1, "mean_absolute_difference_in_changes_between_members_as_percent_of_their_mean_size": 3.1}, "rev-vdW-DF2 against r²SCAN+rVV10": {"on_each_member's_sign": {"agree": 2, "disagree": 0}, "on_each_pair's_order": {"agree": 1, "disagree": 0}, "mean_difference": 0.08, "mean_absolute_difference_as_percent_of_the_mean_size": 4.5, "mean_absolute_difference_in_changes_between_members_as_percent_of_their_mean_size": 4.5}, "RPBE against r²SCAN+rVV10": {"on_each_member's_sign": {"agree": 2, "disagree": 0}, "on_each_pair's_order": {"agree": 1, "disagree": 0}, "mean_difference": 0.095, "mean_absolute_difference_as_percent_of_the_mean_size": 5.9, "mean_absolute_difference_in_changes_between_members_as_percent_of_their_mean_size": 5.9}}}, {"quantity": "the segregation energy from a deep layer to a bare top site, whose covering atom goes to the gas as half a molecule, in eV", "methods_and_checks": ["Plane-wave PAW DFT on slabs in the DFT code, with no zero-point terms. The structures were relaxed with r²SCAN+rVV10, and any other method is a single point on those. This sort of step missed our check against measurements. Against 6 measured segregation enthalpies on Si(001) and Ge(001), r²SCAN+rVV10 was off by 0.29 eV on average (53% of their mean size), and too low in 4. On the same structures the error was 0.30 eV (53%) in HSE06-D3(BJ), 0.26 eV (47%) in rev-vdW-DF2, 0.28 eV (51%) in RPBE. Of 9 differences over 0.3 eV between those cases, r²SCAN+rVV10 had the right sign in 8, and was off by 0.39 eV (72%) on average. The references are all one laboratory's, from growth that may not have reached equilibrium, and no compound was checked. RPBE has no dispersion term, so can put a state that dispersion binds, as it does a large adsorbed molecule, far too high. The methods' agreement is therefore also counted without it. "], "members": [{"member": "Ge, in a cell of four dimers", "r²SCAN+rVV10": 0.31, "HSE06-D3(BJ)": 0.09, "rev-vdW-DF2": 0.43, "RPBE": 0.42}, {"member": "diamond", "note": "Its own record lists a doubt.", "r²SCAN+rVV10": -3.87, "HSE06-D3(BJ)": -3.89, "rev-vdW-DF2": -3.92, "RPBE": -3.83}], "agreement": {"margin": 0.03, "all methods but RPBE": {"on_each_member's_sign": {"agree": 2, "disagree": 0}, "on_each_pair's_order": {"agree": 1, "disagree": 0}}, "all methods": {"on_each_member's_sign": {"agree": 2, "disagree": 0}, "on_each_pair's_order": {"agree": 1, "disagree": 0}}, "HSE06-D3(BJ) against r²SCAN+rVV10": {"on_each_member's_sign": {"agree": 2, "disagree": 0}, "on_each_pair's_order": {"agree": 1, "disagree": 0}, "mean_difference": -0.12, "mean_absolute_difference_as_percent_of_the_mean_size": 5.7, "mean_absolute_difference_in_changes_between_members_as_percent_of_their_mean_size": 4.8}, "rev-vdW-DF2 against r²SCAN+rVV10": {"on_each_member's_sign": {"agree": 2, "disagree": 0}, "on_each_pair's_order": {"agree": 1, "disagree": 0}, "mean_difference": 0.035, "mean_absolute_difference_as_percent_of_the_mean_size": 4.1, "mean_absolute_difference_in_changes_between_members_as_percent_of_their_mean_size": 4.1}, "RPBE against r²SCAN+rVV10": {"on_each_member's_sign": {"agree": 2, "disagree": 0}, "on_each_pair's_order": {"agree": 1, "disagree": 0}, "mean_difference": 0.075, "mean_absolute_difference_as_percent_of_the_mean_size": 3.6, "mean_absolute_difference_in_changes_between_members_as_percent_of_their_mean_size": 1.7}}}]}